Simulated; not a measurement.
{"material": "HfO2 with Ce on 12.5% of the cation sites, as a (001) film at 0% biaxial strain", "series": ["HfO2 with n Ce on cation sites, in a cell of 32 formula units, as a (001) film at 0% strain: the number n changes", "Fluorite oxides with 4 Ce on cation sites, in a cell of 32 formula units, as a (001) film at 0% strain: the host changes", "HfO2 with 4 X on cation sites, in a cell of 32 formula units, as a (001) film at 0% strain: the element X changes", "HfO2 with 4 Ce on cation sites, in a cell of 32 formula units, as a (001) film: the strain changes"], "method": "Plane-wave PAW DFT in our DFT code, with static nuclei, in a neutral periodic cell of 32 formula units, Hf28Ce4O64. Structures were searched with the learned potential PET-MAD, which also proposed the steps, and relaxed on r²SCAN+rVV10's forces at the k-point (¼, ¼, ¼). Values in r²SCAN, PBEsol and LDA are each relaxed again in that functional, on its own lattice, and HSE06's are single points on the r²SCAN+rVV10 structures. Energies, gaps and charges are taken on four k-points that include Γ, after a search for lower electronic states, which also tries spin in the main method, and in the others if the gap is narrow. A gap is between the last filled and the first empty level there, a defect's included. The smooth cutoff is centred at 570 eV, or 510 eV in HSE06. The film is a bulk cell with no surfaces, whose plane is held at this strain from the same composition's stress-free polar phase (positive is tensile). It can stretch and shear out of that plane. The polar phase's long axis is a, its polar and spacer layers alternate along b, and its polar axis is c. Space groups are those of the pure oxides. Each phase was tested for a plateau by relaxing its atoms further, towards 0.001 eV/Å, and then its cell if they moved, and any fall of over 0.5 meV per formula unit was kept. The cations are in one fixed quasi-random arrangement. Coordinations are Hoppe's effective ones, with their weighted bond lengths. The search for the tetragonal phase leans against forms in which Hf and Zr lose their eighth bond, and of two searches for a sevenfold phase, one that keeps it whole is preferred to one that half collapses. Each rival phase is clamped to the same plane, in the lowest of the orientations that fit it best. The polar phase has the film's named orientation, and is listed again in its own lowest one, which is the fair match for its rivals. Lattices are in the first one's axes. The orientations that are tried follow the pure phase's shape and symmetry, so with dopants or vacancies an untried one can lie lower. The other methods keep the main one's orientations, which needn't be their lowest, as the functionals differ in how far they favour a denser one. A phase that wasn't found may last in an orientation that fits less well. Two cells' levels are lined up by the mean electrostatic potential at their O atoms. There is no vibrational, surface or interface energy.", "known_errors": ["The checks against measurements give mean differences, for r²SCAN+rVV10 unless another method is named. Our marks were set beforehand. A value's is in brackets, and changes between compositions or stresses have to be within 50% of their size, with 80% going the right way.", "The polar phase's lattice constants, against measured ones of HfO2 with Ce, Y or Zr and of ZrO2: 0.6% off on 16 values (mark 1%). This met our marks.", "The HSE06 gap, against a film of Hf0.5Zr0.5O2: 6% too high on 1 value (mark 10%). This met our marks.", "The tetragonal phase's energy over the monoclinic's at 0 K, against the heats of that change in hot HfO2 and ZrO2: 28% too high on 2 values (mark 30%); the change is 98% off. This missed our marks.", "Whether the dopants with which one lab found a high remanent polarisation (Y, La, Sr, Ba, Nd, Sm and Er) favour polar over monoclinic HfO2, at 6.25%, more than those with a low one (Al, Ga, In, Mg, Co and Ni): 42 of 42 pairs go the right way. This met our marks. The order within either group wasn't tested.", "Which way HfO2's phases move with more Y, Sr, Ba, Mg or Ce, against experiment: 5 of 6 go the right way. This met our marks. The wrong one is Mg's.", "Other dopants weren't checked, nor the effects of vacancies or strain.", "VASP's r²SCAN+rVV10 differs by 6% on 23 energies (of 36 meV per formula unit on average).", "In undoped crystals, on 33 energies (of 47 meV per formula unit on average), the differences from the RPA are 6% for r²SCAN+rVV10, 33% for r²SCAN, 13% for PBEsol, 35% for LDA and 50% for HSE06.", "A doped cell's stress-free phases are searched twice, the second time harder. So a lower form may remain.", "Another quasi-random arrangement of the dopants changed 84 energies between phases by 24% on average, and 28 meV per formula unit at most."], "doubts": ["Some of these results are doubtful; see the notes after them."], "energy_over_the_polar_phase_meV_per_formula_unit": {"monoclinic (P2₁/c)": {"r²SCAN+rVV10": -6.8, "r²SCAN": -21.7, "PBEsol": -24.1, "LDA": -11.4, "HSE06": -30.4, "methods_agree_on_the_sign": "yes"}, "antipolar orthorhombic (Pbca)": {"r²SCAN+rVV10": -7.9, "r²SCAN": -3.9, "PBEsol": -5.3, "LDA": -6.9, "HSE06": -3.4, "methods_agree_on_the_sign": "yes"}, "tetragonal (P4₂/nmc)": {"r²SCAN+rVV10": 53.5, "r²SCAN": 52.9, "PBEsol": 47.0, "LDA": 43.4, "HSE06": 52.1, "methods_agree_on_the_sign": "yes"}, "best-oriented polar": {"r²SCAN+rVV10": 0.0, "r²SCAN": 0.0, "PBEsol": 0.0, "LDA": 0.0, "HSE06": 0.0, "methods_agree_on_the_sign": "too close to tell"}}, "lowest_of_these": {"r²SCAN+rVV10": "antipolar or monoclinic (within 2 meV)", "r²SCAN": "monoclinic", "PBEsol": "monoclinic", "LDA": "monoclinic", "HSE06": "monoclinic"}, "changes": {"from": "HfO2 with Ce on 12.5% of the cation sites, stress-free", "the monoclinic (P2₁/c) phase's energy over that of the polar phase in the film's named orientation, in meV per formula unit": {"r²SCAN+rVV10": 6.5, "r²SCAN": 10.2, "PBEsol": 7.9, "LDA": 6.5, "HSE06": 14.2, "methods_agree_on_the_sign": "yes"}, "the antipolar orthorhombic (Pbca) phase's energy over that of the polar phase in the film's named orientation, in meV per formula unit": {"r²SCAN+rVV10": 1.2, "r²SCAN": 1.4, "PBEsol": 1.0, "LDA": 0.8, "HSE06": -0.1, "methods_agree_on_the_sign": "too close to tell"}, "the tetragonal (P4₂/nmc) phase's energy over that of the polar phase in the film's named orientation, in meV per formula unit": {"r²SCAN+rVV10": 13.1, "r²SCAN": 10.4, "PBEsol": 12.0, "LDA": 14.1, "HSE06": 6.9, "methods_agree_on_the_sign": "yes", "note": "In the other case the tetragonal cell has lost many of its eighth bonds."}, "the polar phase's gap, in eV": {"r²SCAN+rVV10": 0.0, "r²SCAN": 0.0, "PBEsol": 0.0, "LDA": 0.0, "HSE06": 0.0, "methods_agree_on_the_sign": "too close to tell"}, "the polar phase's last filled and first empty levels, in eV": {"HSE06": [0.0, 0.0]}}, "phases": {"polar orthorhombic (Pca2₁)": {"search": "PET-MAD relaxed 17 starts, of which 17 kept this phase, and r²SCAN+rVV10 refined 1.", "r²SCAN+rVV10": {"a_b_c_A": [5.272, 5.073, 5.105], "angles_deg": [89.6, 90.0, 90.0], "volume_per_cation_site_A3": 34.14, "by_element": {"Ce": {"coordination": 6.7, "bond_A": 2.268, "bader_charge_e": 2.41}, "Hf": {"coordination": 6.8, "bond_A": 2.136, "bader_charge_e": 2.73}, "O": {"coordination": 3.4, "bond_A": 2.146, "bader_charge_e": -1.34}}, "mean_anion_shifts_from_fluorite_A": {"tetragonal_along_a": 0.342, "polar_along_c": 0.267, "antipolar_along_c": 0.273}, "mean_stress_in_the_plane_GPa": 0.0, "rms_shift_from_the_pure_phase_A": 0.1}, "r²SCAN": {"a_b_c_A": [5.289, 5.085, 5.121], "angles_deg": [89.6, 90.0, 90.0]}, "PBEsol": {"a_b_c_A": [5.266, 5.071, 5.103], "angles_deg": [89.6, 90.0, 90.0]}, "LDA": {"a_b_c_A": [5.218, 5.032, 5.061], "angles_deg": [89.6, 90.0, 90.0]}, "gap_eV": {"r²SCAN+rVV10": 2.3, "r²SCAN": 2.26, "PBEsol": 2.02, "LDA": 2.08, "HSE06": 3.89}}, "monoclinic (P2₁/c)": {"search": "PET-MAD relaxed 20 starts, of which 20 kept this phase, and r²SCAN+rVV10 refined 4.", "r²SCAN+rVV10": {"a_b_c_A": [5.272, 5.073, 5.293], "angles_deg": [98.3, 90.0, 90.0], "volume_per_cation_site_A3": 35.02, "by_element": {"Ce": {"coordination": 6.7, "bond_A": 2.25, "bader_charge_e": 2.41}, "Hf": {"coordination": 6.7, "bond_A": 2.131, "bader_charge_e": 2.72}, "O": {"coordination": 3.4, "bond_A": 2.142, "bader_charge_e": -1.34}}, "mean_stress_in_the_plane_GPa": -1.1}, "r²SCAN": {"a_b_c_A": [5.289, 5.085, 5.332], "angles_deg": [98.5, 90.0, 90.0]}, "PBEsol": {"a_b_c_A": [5.266, 5.071, 5.313], "angles_deg": [98.7, 90.0, 90.0]}, "LDA": {"a_b_c_A": [5.218, 5.032, 5.259], "angles_deg": [98.7, 90.0, 90.0]}, "gap_eV": {"r²SCAN+rVV10": 2.47, "r²SCAN": 2.42, "PBEsol": 2.18, "LDA": 2.25, "HSE06": 4.05}, "last_filled_and_first_empty_levels'_shifts_from_the_polar_phase_eV": {"HSE06": [-0.08, 0.08]}}, "antipolar orthorhombic (Pbca)": {"search": "PET-MAD relaxed 18 starts, of which 18 kept this phase, and r²SCAN+rVV10 refined 2.", "r²SCAN+rVV10": {"a_b_c_A": [5.272, 5.073, 5.091], "angles_deg": [89.7, 90.0, 90.0], "volume_per_cation_site_A3": 34.04, "by_element": {"Ce": {"coordination": 6.8, "bond_A": 2.268, "bader_charge_e": 2.41}, "Hf": {"coordination": 6.8, "bond_A": 2.142, "bader_charge_e": 2.73}, "O": {"coordination": 3.4, "bond_A": 2.151, "bader_charge_e": -1.35}}, "mean_stress_in_the_plane_GPa": 1.5}, "r²SCAN": {"a_b_c_A": [5.289, 5.085, 5.106], "angles_deg": [89.7, 90.0, 90.0]}, "PBEsol": {"a_b_c_A": [5.266, 5.071, 5.09], "angles_deg": [89.7, 90.0, 90.0]}, "LDA": {"a_b_c_A": [5.218, 5.032, 5.048], "angles_deg": [89.6, 90.0, 90.0]}, "gap_eV": {"r²SCAN+rVV10": 2.39, "r²SCAN": 2.33, "PBEsol": 2.1, "LDA": 2.17, "HSE06": 3.96}, "last_filled_and_first_empty_levels'_shifts_from_the_polar_phase_eV": {"HSE06": [-0.1, -0.03]}}, "tetragonal (P4₂/nmc)": {"search": "PET-MAD relaxed 27 starts, of which 27 kept this phase, and r²SCAN+rVV10 refined 2.", "r²SCAN+rVV10": {"a_b_c_A": [5.272, 5.073, 5.115], "angles_deg": [90.2, 91.6, 90.0], "volume_per_cation_site_A3": 34.19, "by_element": {"Ce": {"coordination": 7.5, "bond_A": 2.304, "bader_charge_e": 2.42}, "Hf": {"coordination": 6.4, "bond_A": 2.128, "bader_charge_e": 2.73}, "O": {"coordination": 3.3, "bond_A": 2.147, "bader_charge_e": -1.35}}, "mean_stress_in_the_plane_GPa": 0.0, "rms_shift_from_the_pure_phase_A": 0.27, "share_of_Hf_and_Zr_with_eight_bonds_of_those_that_vacancies_allow": 0.36}, "r²SCAN": {"a_b_c_A": [5.289, 5.085, 5.129], "angles_deg": [90.1, 91.8, 90.0]}, "PBEsol": {"a_b_c_A": [5.266, 5.071, 5.111], "angles_deg": [90.2, 91.7, 90.0]}, "LDA": {"a_b_c_A": [5.218, 5.032, 5.066], "angles_deg": [90.2, 91.6, 90.0]}, "gap_eV": {"r²SCAN+rVV10": 2.39, "r²SCAN": 2.36, "PBEsol": 2.1, "LDA": 2.14, "HSE06": 3.9}, "last_filled_and_first_empty_levels'_shifts_from_the_polar_phase_eV": {"HSE06": [-0.11, -0.09]}}, "non-polar orthorhombic (Pbcn)": {"search": "PET-MAD relaxed 17 starts, of which 17 kept this phase, and r²SCAN+rVV10 refined 1.", "not_found": "In r²SCAN+rVV10 it relaxed to a structure nearer to the monoclinic phase. It ended 0.16 Å rms from the pure monoclinic phase, with 0 atoms over 0.7 Å from its sites, and 24% of the way to the tetragonal phase. That end lies at +5.5 meV per formula unit from the polar phase."}, "best-oriented polar": {"search": "PET-MAD relaxed 18 starts, of which 18 kept this phase, and r²SCAN+rVV10 refined 2.", "r²SCAN+rVV10": {"a_b_c_A": [5.272, 5.073, 5.105], "angles_deg": [89.6, 90.0, 90.0], "volume_per_cation_site_A3": 34.14, "by_element": {"Ce": {"coordination": 6.7, "bond_A": 2.268, "bader_charge_e": 2.41}, "Hf": {"coordination": 6.8, "bond_A": 2.136, "bader_charge_e": 2.73}, "O": {"coordination": 3.4, "bond_A": 2.146, "bader_charge_e": -1.34}}, "mean_stress_in_the_plane_GPa": 0.0}, "r²SCAN": {"a_b_c_A": [5.289, 5.085, 5.121], "angles_deg": [89.6, 90.0, 90.0]}, "PBEsol": {"a_b_c_A": [5.266, 5.071, 5.103], "angles_deg": [89.6, 90.0, 90.0]}, "LDA": {"a_b_c_A": [5.218, 5.032, 5.061], "angles_deg": [89.6, 90.0, 90.0]}, "gap_eV": {"r²SCAN+rVV10": 2.3, "r²SCAN": 2.26, "PBEsol": 2.02, "LDA": 2.08, "HSE06": 3.89}, "last_filled_and_first_empty_levels'_shifts_from_the_polar_phase_eV": {"HSE06": [0.0, 0.0]}}}, "r²SCAN+rVV10_structure_of_the_polar_phase": {"cell_A": [[10.545, 0.0, 0.0], [0.0, 10.146, 0.0], [0.006, 0.066, 10.211]], "fractional_positions": {"Ce": "0.0101 0.0002 0.0051; 0.2404 0.5006 0.2545; 0.5100 0.5019 0.5060; 0.4907 0.7530 0.7573", "Hf": "0.0148 0.0090 0.4987; 0.9821 0.2439 0.2517; 0.9832 0.2439 0.7502; 0.0161 0.5093 0.9972; 0.0139 0.5099 0.5039; 0.9827 0.7377 0.2515; 0.9835 0.7409 0.7454; 0.2356 0.0085 0.2521; 0.2301 0.0122 0.7476; 0.2653 0.2380 0.9930; 0.2644 0.2373 0.4997; 0.2325 0.5107 0.7501; 0.2657 0.7395 0.0045; 0.2641 0.7485 0.5021; 0.5189 0.0104 0.9999; 0.5170 0.0142 0.4941; 0.4835 0.2367 0.2412; 0.4840 0.2382 0.7508; 0.5156 0.5038 0.0012; 0.4863 0.7462 0.2507; 0.7347 0.0093 0.2500; 0.7356 0.0132 0.7453; 0.7664 0.2451 0.0010; 0.7694 0.2419 0.4977; 0.7333 0.5103 0.2490; 0.7385 0.5058 0.7524; 0.7650 0.7364 0.9984; 0.7665 0.7435 0.4978", "O": "0.1371 0.1455 0.1275; 0.1162 0.1473 0.3750; 0.1312 0.1467 0.6236; 0.1206 0.1501 0.8698; 0.0624 0.4064 0.1737; 0.1765 0.4082 0.4453; 0.0663 0.4129 0.6852; 0.1835 0.4098 0.9303; 0.1257 0.6510 0.1218; 0.1119 0.6478 0.3804; 0.1316 0.6475 0.6255; 0.1156 0.6432 0.8727; 0.0711 0.9080 0.1969; 0.1839 0.9169 0.4356; 0.0634 0.9125 0.6797; 0.1861 0.9038 0.9223; 0.3842 0.0999 0.1207; 0.3676 0.1062 0.3714; 0.3833 0.1106 0.6202; 0.3674 0.1029 0.8703; 0.3222 0.3315 0.1632; 0.4157 0.3422 0.4045; 0.3242 0.3471 0.6704; 0.4333 0.3373 0.9261; 0.3923 0.6131 0.1233; 0.3659 0.6237 0.3765; 0.3713 0.6115 0.6289; 0.3635 0.6025 0.8814; 0.3150 0.8398 0.1849; 0.4350 0.8470 0.4308; 0.3136 0.8513 0.6740; 0.4289 0.8435 0.9460; 0.6336 0.1436 0.1217; 0.6166 0.1471 0.3705; 0.6348 0.1535 0.6216; 0.6161 0.1427 0.8732; 0.5657 0.4093 0.1789; 0.6849 0.4051 0.4234; 0.5726 0.4074 0.6958; 0.6843 0.4084 0.9337; 0.6351 0.6448 0.1263; 0.6223 0.6527 0.3723; 0.6442 0.6407 0.6265; 0.6222 0.6351 0.8819; 0.5711 0.9116 0.1783; 0.6844 0.9130 0.4266; 0.5699 0.9265 0.6705; 0.6771 0.9012 0.9176; 0.8779 0.1146 0.1313; 0.8669 0.1061 0.3761; 0.8844 0.1078 0.6241; 0.8591 0.1136 0.8711; 0.8159 0.3439 0.1792; 0.9335 0.3426 0.4275; 0.8206 0.3437 0.6736; 0.9330 0.3409 0.9279; 0.8818 0.6060 0.1242; 0.8658 0.6062 0.3745; 0.8849 0.6084 0.6247; 0.8679 0.6013 0.8746; 0.8239 0.8489 0.1678; 0.9318 0.8418 0.4280; 0.8155 0.8435 0.6754; 0.9269 0.8301 0.9195"}}, "notes_on_the_results": {"doubts": ["The cell that is listed as tetragonal is so only on average. It has distorted with the cell's own period, and only 36% of the Hf and Zr that could have eight bonds keep them. An undistorted tetragonal phase would lie higher."]}, "run_times": ["one phase's search with PET-MAD, and its r²SCAN+rVV10 relaxations in our DFT code, 5 runs (96 atoms): 233 to 681 s each on 4 vCPUs (AMD EPYC).", "one phase's search with PET-MAD, and its r²SCAN+rVV10 relaxations in our DFT code, 5 runs (96 atoms): 189 to 419 s each on 8 vCPUs (AMD EPYC).", "tighter r²SCAN+rVV10 relaxations of the phases in our DFT code, 6 runs (96 atoms): 76 to 124 s each on 8 vCPUs (AMD EPYC 9755, Intel Xeon).", "one phase's r²SCAN+rVV10 relaxations in our DFT code as a clamped film, with starts and steps from PET-MAD, 6 runs (96 atoms): 180 to 845 s each on 8 vCPUs (AMD EPYC, AMD EPYC 9755, Intel Xeon).", "r²SCAN+rVV10 single points in our DFT code, with a search for lower electronic states and Bader charges (96 atoms): 2,731 s on 8 vCPUs (AMD EPYC 9755).", "the phases, bands and saddle relaxed again in r²SCAN, in our DFT code, with steps from PET-MAD (96 atoms): 2,406 s on 8 vCPUs (AMD EPYC 9755).", "tighter r²SCAN relaxations of the phases in our DFT code (96 atoms): 466 s on 8 vCPUs (AMD EPYC 9755).", "r²SCAN single points in our DFT code, with a search for lower electronic states (96 atoms): 1,576 s on 8 vCPUs (AMD EPYC 9755).", "the phases, bands and saddle relaxed again in PBEsol, in our DFT code, with steps from PET-MAD (96 atoms): 1,888 s on 8 vCPUs (AMD EPYC 9755).", "tighter PBEsol relaxations of the phases in our DFT code (96 atoms): 273 s on 8 vCPUs (AMD EPYC 9755).", "PBEsol single points in our DFT code, with a search for lower electronic states (96 atoms): 738 s on 8 vCPUs (AMD EPYC 9755).", "the phases, bands and saddle relaxed again in LDA, in our DFT code, with steps from PET-MAD (96 atoms): 2,534 s on 8 vCPUs (AMD EPYC 9755).", "tighter LDA relaxations of the phases in our DFT code (96 atoms): 317 s on 8 vCPUs (AMD EPYC 9755).", "LDA single points in our DFT code, with a search for lower electronic states (96 atoms): 721 s on 8 vCPUs (AMD EPYC 9755).", "HSE06 single points in our DFT code, with a search for lower electronic states (96 atoms): 111 s on one H100."]}